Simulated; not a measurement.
{"formula": "MgIr2Zn3", "space_group": "Cmmm", "property": "optical response and colour of a metal", "method": {"name": "r²SCAN", "program": "dft", "known_error": "In our tests on 21 metals, its reflectance near 633 nm missed the measured one by 4 percentage points in the median, but by 19 to 28 in copper, TiN and AuAl₂, and in an earlier test by 38 in VN."}, "notes": ["The spectrum is that of independent particles, without local fields or spin–orbit coupling. The free electrons' damping isn't calculated, but taken as 0.1 eV. The transitions between bands are smeared by 0.1 eV, and their lifetimes, which would smooth peaks and dips, are left out.", "A reflectance is a flat surface's at normal incidence, and the colour is that of its mirror reflection in daylight. They and ε are means over polarisations. The film is free-standing and has that mean ε, and the sunlight is AM1.5G. The sphere is far smaller than the wavelength, and a value for a range is a mean over photon energy.", "The lowest plasmon is taken as the first energy at which ε₁ rises through zero with an ε₂ under 2, or under 5 if that zero is sharp. The strongest peak of energy loss can lie far higher. Over 8 eV ε₁ often grazes zero, so the plasmon can be many eV wide, and another zero could have counted. Its energy hasn't been tested against measurement."], "structure": {"cell": {"a": 4.254, "b": 13.172, "c": 3.062}, "sites": [["Mg", "2a", 0, 0, 0], ["Ir", "4i", 0, 0.348, 0], ["Zn", "2c", 0.5, 0, 0.5], ["Zn", "4j", 0, 0.184, 0.5]], "relaxed_in": "r²SCAN", "starting_structure": "a calculated one from the Alexandria database"}, "values": {"unscreened_plasma_energy_of_free_electrons_eV": 5.24, "least_unscreened_plasma_energy_over_polarisations_eV": 4.57, "polarisation_of_plasmon_and_onset": "along a", "lowest_plasmon_eV": 17.71, "interband_onset_eV": null, "reflectance_percent": {"450 nm": 45, "550 nm": 56, "633 nm": 55, "650 nm": 56}, "permittivity_at_633_nm": {"ε1": -1.1, "ε2": 17}, "interband_ε2": {"0.5 eV": 9.8, "0.75 eV": 22, "1 eV": 21, "1.25 eV": 27, "1.5 eV": 21, "2 eV": 16, "3 eV": 8.7, "5 eV": 11}, "plasmonic_quality_−ε1/ε2_at_633_nm": 0.06, "colour_CIELAB": {"L*": 79, "a*": -4, "b*": 9, "C*": 10}, "sunlight_absorbed_by_an_opaque_piece_percent": 44, "daylight_through_a_10_nm_film_percent": 27, "width_of_hyperbolic_range_eV": 0.0, "absorption_of_a_small_sphere_in_water_um2_per_um3": {"400 to 700 nm": 19, "700 to 1350 nm": 5.4}, "mean_interband_ε2_from_800_to_2500_nm": 22}, "ground_state": {"method": "r²SCAN", "program": "dft", "energy_above_hull_meV_per_atom": 85, "magnetic_order": "none"}, "notes_on_the_results": {"notes": ["The free electrons' plasma energy is 5.24 eV (5.8 along a, 5.3 along b and 4.6 along c). The plasmon is given for light polarised along a, where the crystal conducts best. That polarisation's ε₁ first rises through zero at 0.95 eV, but with an ε₂ of 16 that is too damped to count as a plasmon. The lowest zero that is sharp, or has little loss, is the plasmon at 17.71 eV.", "Up to 8 eV, the mean ε₂ of the transitions between bands has local peaks of 28 at 1.2 eV and 12 at 4.8 eV. For light polarised along a, the ε₂ of the transitions between bands is already over 1 at 0.3 eV, the lowest energy that is looked at, so no onset is given. A clear window, in which it stays under 1 just above the plasmon, is looked for only where the plasmon lies under 5 eV.", "At 633 nm, by axis, ε is −7.2 + 18i along a, −6.8 + 17i along b and 11 + 16i along c. Depending on the polarisation, it reflects 61% along a, 60% along b and 44% along c, a contrast of 17 points.", "The absorption of a small sphere of it in water has no strong, clear peak between 0.5 and 5 eV, but rises to 43 μm² per μm³ by 5 eV. The sphere's plasmon needs ε₁ near −3.5 and a small ε₂.", "From 0.95 eV to 2.35 eV, ε₁ is negative for one polarisation and positive for another, and that is the widest of several such stretches. But to count as hyperbolic it has to be larger in size than ε₂ in both, and no such range is 0.05 eV wide. Within that stretch it comes nearest at 1.44 eV, where ε is −4.5 + 28i along a, −13 + 27i along b and 9.6 + 13i along c."]}, "run_times": {"this_property": ["r²SCAN single point with independent-particle optics (6 atoms, 672 k-points, 336-point k-mesh for the optics, 79 bands, k·p interpolation between the k-points): 88 s on 4 vCPUs (Intel Xeon)."]}}